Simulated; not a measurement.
{"formula": "AgIr5S8", "space_group": "F-43m", "property": "plasma frequency and Fermi velocity", "method": {"name": "r²SCAN", "program": "The DFT code and BoltzTraP2 26.3.1", "known_error": "In our tests on 28 metals, its plasma frequencies missed the measured ones by 13% in the median and were mostly too high, most of all in the magnets Fe and FeSn, at 1.7 and 2.6 times the measured."}, "notes": ["BoltzTraP2 interpolated the bands from 45 irreducible k-points. The sums over the Fermi surface are at 300 K, without spin–orbit coupling. The plasma frequency is Drude's, unscreened. All electrons are taken to have one mean free path λ, which isn't calculated. Correlations that make electrons heavier are left out.", "These are the figures of the magnetic order that is given, and can change much with that order.", "The remaining notes are on the crystal's structure and ground state.", "The magnetic orders were compared without spin–orbit coupling, which is strong on Ir, and can change which is lowest.", "r²SCAN can give a metal moments that are too large, or that the real one lacks, and can choose the wrong order."], "caution": "The crystal's structure or ground state is in some doubt; see the notes after the results.", "structure": {"cell": {"a": 9.994}, "sites": [["Ag", "4a", 0, 0, 0], ["Ir", "4c", 0.25, 0.25, 0.25], ["Ir", "16e", 0.6263, 0.6263, 0.6263], ["S", "16e", 0.3855, 0.3855, 0.3855], ["S", "16e", 0.8594, 0.8594, 0.8594]], "relaxed_in": "r²SCAN", "starting_structure": "a calculated one from the Alexandria database"}, "values": {"plasma_frequency_eV": 1.2, "rms_fermi_velocity_1e5_m_per_s": 1.54, "resistivity_times_mean_free_path_1e-16_ohm_m2": 57.7, "spin_polarisation_of_current_percent": 100}, "ground_state": {"method": "r²SCAN", "program": "dft", "energy_above_hull_meV_per_atom": 104, "magnetic_order": "ferromagnetic"}, "notes_on_the_results": {"notes": ["The mean plasma frequency is 1.20 eV for the majority spin and 0.02 eV for the minority spin, which add in squares. In these sums the two spins have 0.42 and 0.00 states per eV and atom. With one relaxation time, the current's spin polarisation is 100%, in favour of the majority spin.", "The remaining notes are on the crystal's structure and ground state.", "The Ir ions lie on a symmetry axis and, by a rough count from the net moment, may have their d level partly filled. Uniform strains that split it led to no clearly lower state, but no run started from a Jahn–Teller distortion that alternates from ion to ion. So r²SCAN could have missed a gap that needs such a distortion, or an order of the orbitals or charges."]}, "run_times": {"this_property": ["r²SCAN single point with band energies, 3 runs (14 atoms, 7×7×7 k-mesh, spin-polarised): from 16 s (bands at 20 k-points) to 81 s (bands at 320 k-points) on 16 vCPUs, summing to 1.9 min.", "BoltzTraP2, band interpolation and Boltzmann transport, 2 runs (14 atoms): 4 s (11 bands, 20 irreducible k-points) and 4 s (12 bands, 45 irreducible k-points) on 4 vCPUs (Intel Xeon).", "Together these used 31 vCPU-minutes."]}}